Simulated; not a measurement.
{"formula": "Y2Pd4AlSn", "space_group": "P-3m1", "property": "orbital make-up of the electronic states", "method": {"name": "r²SCAN, with Löwdin's projections of the states", "program": "our DFT code", "known_error": "In our tests on 61 crystals, our DFT code and VASP agreed within 0.05 eV on a centre and 1 point on a share nine times in ten, but another choice of orbitals often changes a share by 10 to 60% of itself, and typically moves a centre by 0.1 eV, or by 0.3 for an early metal's d and 0.7 for a metal's p."}, "notes": ["Our DFT code projects the states on free atoms' orbitals, made orthogonal by Löwdin's method, and our own script averages over energy, so counts and shares are approximate.", "A shell's centre is the mean energy of the middle 80% of its filled states, over all its element's atoms, and its marks are the means around their 10% and 90% points. Its count includes its share of the bonds, so a formally empty shell has one too.", "Energies are from the Fermi level, and states are counted down to −12 eV, or −17 for Y 4d, Al 3p, Sn 5s and Sn 5p. A shell may have gaps between its marks, so its centre is a mean and needn't be a level. Weight in a distant band can pull a mark far out, and the centre too.", "Densities of states are of both spins, and are converged to about 5%, except beside narrow peaks and in dips. Those at the Fermi level are averaged over about 0.1 eV, so beside a steep edge they take in its tail.", "The rest of the states lies in shells that aren't named, such as most elements' outer s, or in no orbital, as between the atoms. Most metals' empty p shells aren't projected on, so their neighbours' counts and shares take in part of that weight.", "The d shell of Y is wide enough to take in part of the neighbours' states, so its weight in the filled states and at the Fermi level can be too high.", "These states are calculated without spin–orbit coupling, which would split Sn 5p."], "values": {"filled_shells": {"Y 4d": {"electrons_per_atom": 1.9, "centre_eV": -2.53, "lower_mark_eV": -5.7, "upper_mark_eV": -0.3}, "Pd 4d": {"electrons_per_atom": 9.3, "centre_eV": -3.38, "lower_mark_eV": -4.7, "upper_mark_eV": -2.1}, "Al 3p": {"electrons_per_atom": 2.2, "centre_eV": -2.8, "lower_mark_eV": -5.0, "upper_mark_eV": -0.3}, "Sn 5s": {"electrons_per_atom": 1.3, "centre_eV": -8.0, "lower_mark_eV": -9.2, "upper_mark_eV": -2.2}, "Sn 5p": {"electrons_per_atom": 2.9, "centre_eV": -3.09, "lower_mark_eV": -5.4, "upper_mark_eV": -0.4}}, "states_at_the_fermi_level_per_eV_per_atom": 0.57, "mean_states_per_eV_per_atom_in_ranges_from_the_fermi_level": {"−1.5 to 0 eV": 0.47, "−0.3 to 0 eV": 0.54, "0 to 0.3 eV": 0.53, "0 to 1.5 eV": 0.49}, "shares_at_the_fermi_level_percent": {"Y 4d": 29, "Al 3p": 21, "Pd 4d": 16, "Sn 5p": 16, "Sn 5s": 1, "the rest": 17}, "states_at_the_fermi_level_per_eV_per_atom_of_its_element": {"Y 4d": 0.67, "Pd 4d": 0.18, "Al 3p": 0.97, "Sn 5s": 0.034, "Sn 5p": 0.72}}, "structure": {"cell": {"a": 4.456, "c": 9.069}, "sites": [["Y", "2d", "1/3", "2/3", 0.2467], ["Pd", "2d", "1/3", "2/3", 0.5894], ["Pd", "2d", "1/3", "2/3", 0.9247], ["Al", "1a", 0, 0, 0], ["Sn", "1b", 0, 0, 0.5]], "relaxed_in": "r²SCAN", "starting_structure": "a calculated one from the Open Quantum Materials Database"}, "ground_state": {"method": "r²SCAN", "program": "our DFT code", "energy_above_hull_meV_per_atom": 43, "magnetic_order": "none"}, "notes_on_the_results": {"notes": ["Within 1.5 eV of the Fermi level the density of states, per eV and atom and averaged over about 0.1 eV, is highest (0.63) at +1.10 eV. Within 1.5 eV of the Fermi level it is lowest (0.30) at the upper end of that range."]}, "run_times": {"this_property": ["Our DFT code, r²SCAN single point with density of states (8 atoms, 324 k-points, 2,312-point k-mesh for the density of states): 21 s on 16 vCPUs (AMD EPYC)."]}}